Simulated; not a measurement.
{"formula": "LiBaVF6", "space_group": "C2", "property": "relaxed structure and formation energy", "method": {"name": "r²SCAN+U (U = 1 eV on V)", "program": "dft", "known_error": "On oxides and halides with a U in our tests, it missed measured formation enthalpies by 0.03 eV per atom and volumes by 1% on average. Its competing phases and elements may have used any of our builds. Put on one zero, their energies agreed within 0.13 meV per atom in nine of ten, but about one magnetic run in fifty ended in another state."}, "notes": ["A learned potential took the relaxation's first steps, and DFT finished it. No distortion of lower symmetry was looked for, except any that an order of spins or orbitals brings, so the crystal may be unstable against one.", "The hull is built from a list of measured and predicted phases of these elements, in the same method. Most of those were relaxed by a learned potential and then loosely by DFT, which in a few left the potential's cell as it was.", "The energies of the metals with a U, and of O₂, F₂ and Cl₂, each have a shift that is fitted to measured formation enthalpies.", "In our tests on fluorides of Cr and Co, the method favoured the metal's higher valence by about 0.2 eV per metal atom, which bears on the energy above the hull.", "A label such as F1 counts that element's sites, in the structure's order.", "The crystal's structure is within 0.1 Å of space group P312.", "The formation energy is relative to bcc Li, bcc Ba, V's fitted energy and F₂'s fitted energy.", "Our list of phases has no other structure of this formula, so none was compared.", "In our tests on five chlorides and bromides, the gap in r²SCAN with a U was up to 1.5 eV too narrow. We have tested no fluoride, whose gap may be several eV too narrow.", "r²SCAN+U can choose the wrong magnetic order, or give one to a crystal that really has none.", "With a U, an order of the d orbitals can distort a crystal far more than it really does."], "caution": "Some of these results are doubtful; see the notes after them.", "values": {"formation_energy_eV_per_atom": -3.549, "energy_above_hull_meV_per_atom": 23, "band_gap_eV": 1.92, "gap_is_direct": true, "least_direct_gap_eV": 1.92, "density_g_per_cm3": 3.85, "volume_Å3_per_atom": 14.83, "magnetic_order": "ferromagnetic", "kind_of_order_is_decided_in_this_method": false, "net_moment_μB_per_formula_unit": 2.0, "dimensions_of_bonding": 3, "is_polar": false, "nearest_neighbours_Å": {"V–F": 1.93, "Li–F": 2.02, "Ba–F": 2.59}, "neighbours": {"Li": "6 F (4 at 2.02 and 2 at 2.04 Å) [LiF₆ octahedron, angles 78 to 99°]", "Ba": "6 F (2 at 2.59, 2 at 2.61 and 2 at 2.62 Å) [BaF₆ octahedron, angles 83 to 100°]", "V": "6 F (2 at 1.93, 2 at 1.95 and 2 at 1.96 Å) [VF₆ octahedron, angles 82 to 99°]", "F1": "1 V at 1.95 Å, 1 Li at 2.02 Å and 1 Ba at 2.61 Å", "F2": "1 V at 1.93 Å, 1 Li at 2.04 Å and 1 Ba at 2.62 Å", "F3": "1 V at 1.96 Å, 1 Li at 2.02 Å and 1 Ba at 2.59 Å"}, "shortest_distances_of_other_pairs_Å": {"Li–V": 3.03}, "lowest_mixture_of_other_formulas": [{"formula": "BaVF5", "space_group": "P2_12_12_1", "share_of_atoms": 0.778, "formation_energy_eV_per_atom": -3.684, "structure_is_by_analogy": true}, {"formula": "LiF", "space_group": "Fm-3m", "share_of_atoms": 0.222, "formation_energy_eV_per_atom": -3.182, "structure_is_from": "the Materials Project"}], "energy_above_that_mixture_meV_per_atom": 23}, "structure": {"cell": {"a": 5.276, "b": 9.073, "c": 5.577, "beta": 90.47}, "sites": [["Li", "2a", 0, 0, 0], ["Ba", "2b", 0, 0.3321, 0.5], ["V", "2a", 0, 0.6653, 0], ["F", "4c", 0.1182, 0.8275, 0.2002], ["F", "4c", 0.1823, 0.5276, 0.2011], ["F", "4c", 0.1974, 0.1479, 0.1991]], "relaxed_in": "r²SCAN+U (U = 1 eV on V)", "before_relaxation": {"source": "a calculated one from the Alexandria database", "space_group": "P312", "cell": {"a": 5.388, "c": 5.637}, "sites": [["Li", "1a", 0, 0, 0], ["Ba", "1d", "1/3", "2/3", 0.5], ["V", "1e", "2/3", "1/3", 0], ["F", "6l", 0.3493, 0.048, 0.8002]]}}, "notes_on_the_results": {"notes": ["The lowest orders that were compared lie within 1 meV per magnetic atom of each other, so in this method the crystal would order only below about 10 K, if at all, unless other pairs of spins couple more strongly.", "The crystal's relaxation began in space group P312 with 9 atoms in the primitive cell, and didn't keep that symmetry.", "Through its 6 F, Li shares edges with 3 V, and corners with 6 Ba. Through its 6 F, Ba shares corners with 6 Li and 6 V. Through its 6 F, V shares edges with 3 Li, and corners with 6 Ba.", "The magnetic order is undecided, since the lowest states are too close to rank with confidence.", "Occupations of the d shells' natural orbitals, out of 1 for each spin, with U = 1 eV on V: V, majority 0.99 × 2, 0.20, 0.19, 0.11 and minority 0.18, 0.17, 0.09, 0.07 × 2.", "The electrons with a U may settle in several states, and this is the lowest that a search found in this cell. The orbitals with a U have less symmetry than the starting structure, and the atoms were free to follow.", "The band gap is direct, at a point near k = (0.37, 0, −0.35). Both edges of the gap belong to the majority spin. The valence bands are as high at the zone-boundary point k = (0, 1, 0), to within 0.01 eV. The conduction bands are as low at the zone-boundary point k = (0.5, 0.5, −0.5), to within 0.01 eV. Here k is in the reciprocal axes of the conventional cell."]}, "run_times": {"relaxation_and_ground_state": ["The learned potential PET-OMat, first guess at the structure, which DFT may not use (9 atoms): 13 s on 4 vCPUs (AMD EPYC).", "r²SCAN+U single point, 15 runs: from 6 s (9 atoms, 36 k-points, spin-polarised, light settings) to 30 s (9 atoms, 72 k-points, spin-polarised) on 4 vCPUs, summing to 4.5 min.", "r²SCAN+U single point, 2 runs (18 atoms, spin-polarised, light settings): 13 s (48 k-points) and 14 s (54 k-points) on 16 vCPUs (Intel Xeon).", "r²SCAN+U search for the lowest filling of the orbitals, 3 runs (9 atoms, 3×3×3 k-mesh, spin-polarised, light settings): 15 s to 2.6 min each on 4 vCPUs (Intel Xeon), summing to 3.8 min.", "r²SCAN+U relaxation, 4 runs (9 atoms, spin-polarised): from 26 s (72 k-points, 6 steps) to 80 s (72 k-points, 8 steps) on 4 vCPUs, summing to 3.4 min.", "r²SCAN+U relaxation (9 atoms, 300 k-points, spin-polarised, 2 steps): 4 s on one H100 GPU.", "r²SCAN+U relaxation (18 atoms, 144 k-points, spin-polarised, 2 steps): 35 s on 16 vCPUs (Intel Xeon).", "r²SCAN+U single point with band energies, 2 runs (9 atoms, 288 k-points, spin-polarised): 53 s (bands at 53 k-points) and 62 s (bands at 133 k-points) on 4 vCPUs.", "Together these used 72 vCPU-minutes and 4 s of an H100."]}}